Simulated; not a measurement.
{"material": "amorphous Si₈₂B₁₈ oxide", "nominal_atomic_percent": {"B": 6.19, "O": 65.64, "Si": 28.18}, "how_its_cells_were_made": "The learned potential PET-MAD-S 1.6 cooled 6 melts of about 99 atoms (starting temperature 4400 to 4500 K) at 120 K/ps, with its pressure corrected to DFT's, to 45% of their starting temperature, and then to 300 K in a few ps. VASP, in r²SCAN+rVV10 without spin, then relaxed each glass's atoms and volume at 0 K. Springs kept the hot anions from pairing. So fast a quench leaves more disorder than a real glass has, and the composition may really crystallise or unmix.", "cell": "Number 5 of 6. One cell's values scatter about the glass's.", "atoms_in_the_cell": {"B": 6, "O": 65, "Si": 28}, "structure": {"method": "A learned potential's quench, last relaxed in r²SCAN+rVV10 by our DFT code.", "cubic_cell_side_angstrom": 12.141, "positions_angstrom": {"B": [[10.34, 10.49, 9.7], [5.44, 4.11, 3.41], [11.84, 0.5, 1.91], [7.08, 9.67, 6.29], [9.87, 6.18, 2.03], [4.83, 8.91, 3.62]], "O": [[10.2, 10.9, 10.99], [5.44, 3.95, 7.06], [5.11, 7.63, 7.1], [2.48, 2.32, 1.8], [10.68, 5.07, 2.18], [11.48, 8.09, 5.09], [9.07, 3.51, 8.93], [6.13, 4.8, 2.44], [6.08, 3.69, 4.54], [4.61, 8.78, 2.28], [0.45, 11.66, 2.51], [3.08, 4.7, 0.81], [1.64, 1.8, 4.26], [5.85, 10.2, 6.56], [11.91, 9.11, 2.72], [8.15, 10.43, 6.54], [9.38, 1.65, 7.04], [0.26, 0.21, 10.82], [10.98, 2.37, 10.35], [5.9, 6.9, 9.58], [5.69, 4.3, 9.65], [1.31, 11.7, 5.75], [7.85, 5.7, 10.74], [0.59, 8.64, 7.45], [3.42, 3.23, 8.52], [0.39, 6.56, 3.29], [3.83, 11.81, 6.39], [7.24, 8.41, 5.8], [10.13, 8.68, 7.15], [10.49, 11.33, 6.63], [3.91, 5.73, 8.35], [8.92, 6.16, 1.04], [10.61, 3.97, 6.88], [2.69, 7.19, 1.55], [7.59, 3.92, 0.47], [5.63, 5.5, 11.98], [1.05, 4.22, 7.58], [5.11, 7.8, 4.4], [1.27, 2.23, 9.39], [11.51, 0.77, 8.37], [12.04, 1.8, 2.25], [1.91, 1.86, 6.85], [3.43, 8.93, 11.91], [11.57, 10.17, 9.21], [2.41, 6.64, 11.15], [10.06, 7.28, 2.84], [1.83, 10.79, 8.2], [1.43, 8.87, 10.06], [11.65, 1.4, 5.79], [3.71, 8.18, 9.33], [9.27, 10.47, 8.86], [3.09, 9.58, 6.14], [7.98, 3.81, 6.46], [6.55, 5.92, 5.7], [2.21, 9.76, 1.98], [4.13, 3.78, 3.18], [4.76, 10.16, 4.19], [11.59, 6.36, 7.1], [0.2, 10.24, 0.34], [0.89, 4.04, 3.01], [9.92, 4.38, 11.43], [11.31, 4.82, 9.26], [10.96, 0.22, 0.9], [0.7, 5.63, 0.84], [5.02, 3.07, 0.85]], "Si": [[1.11, 1.17, 5.63], [4.63, 4.27, 8.41], [9.21, 3.24, 7.32], [11.7, 4.87, 7.68], [6.26, 5.6, 10.47], [3.64, 3.44, 1.65], [1.24, 2.47, 2.85], [6.53, 4.33, 5.95], [11.48, 11.45, 11.81], [5.96, 7.41, 5.73], [3.27, 8.69, 1.38], [10.73, 0.75, 6.95], [10.3, 3.78, 9.99], [11.48, 7.77, 3.51], [9.54, 10.18, 7.28], [11.49, 7.92, 6.69], [6.08, 4.32, 0.88], [2.41, 10.99, 6.69], [4.47, 10.42, 5.77], [2.76, 8.16, 10.63], [0.14, 5.28, 2.33], [8.61, 5.06, 12.03], [0.84, 9.6, 8.74], [4.66, 7.14, 8.56], [2.23, 6.03, 0.52], [0.66, 10.16, 1.9], [12.09, 1.38, 9.74], [1.91, 2.92, 8.07]]}}, "density": {"method": "The volume that VASP's r²SCAN+rVV10 gave after the learned potential's quench.", "known_error": "It was 4% from the measured density (root mean square) in 45 oxide glasses and dense films.", "caution": "Some of these results are doubtful; see the notes after them.", "g_per_cm3": 1.75, "notes_on_the_results": {"caution": ["In this cell, 19% of the volume lies over 2.2 Å from any atom, where another cell of this glass has 3%. Such holes can put the density, the conductivity and the dielectric constants far under a dense film's."]}}, "thermal_conductivity": {"method": "Calculated by the harmonic theory of Allen and Feldman, in r²SCAN+rVV10 without spin, by our plane-wave PAW DFT code. That relaxed the cell's atoms again at its volume, to 0.003 eV/Å, and found its force constants by perturbation theory, at 500 eV and Γ. They were interpolated to 4×4×4 wavevectors, with the long-ranged forces of the Born charges. A mode's diffusivity sums its couplings to the others by the heat flux, and we gave that sum's delta function a Gaussian's standard deviation of 1.6 meV, which is four spacings of the lower half of the modes. The modes have Bose–Einstein statistics, and the structure is frozen at every temperature. Anharmonicity, the long free paths of sound waves, any electrons' heat and a film's interfaces are left out.", "known_error": "It usually reads low, and it failed its check on films. For about 55 bulk oxide glasses at room temperature, it gave a median 0.8 of the measured value, and 0.65 to 1.1 for eight in ten. About a quarter of those were measured as diffusivities, which we multiplied by our own heat capacities. For 19 oxide and nitride films the median was 0.8 too, but that range was 0.5 to 1.6, and it predicted the changes between one laboratory's films no better than assuming none. In–Zn and In–Ga–Zn oxides read 0.45 to 0.75, and no oxide of Hf or Zr could be checked. Other temperatures are nearly unchecked, and the cold values can be much lower still, as Si₃N₄'s was at 100 K.", "at_300_k_w_per_m_k": 0.672, "along_x_y_and_z_at_300_k_w_per_m_k": [0.626, 0.589, 0.802], "by_temperature_w_per_m_k": {"100 K": 0.347, "150 K": 0.471, "200 K": 0.558, "250 K": 0.623, "300 K": 0.672, "400 K": 0.742, "500 K": 0.786, "600 K": 0.816}}, "dielectric_response": {"method": "Perturbation theory in r²SCAN+rVV10 by our DFT code, on a shifted 2×2×2 mesh, with the ions' part from the harmonic modes at Γ. One soft mode can dominate that part in a cell.", "known_error": "These weren't themselves checked against measurements. In 356 oxide cells both constants were a median 2% above those of a method in VASP, whose static constant erred by about 25% against measured oxides. That one was 1.6 to 1.8 times too high for five of nine films with much La or Zr, and only 0.4 to 0.6 of the four highest measured constants, those of Nb₂O₅, SrTa₂O₆, LaLuO₃ and a bismuth borate.", "electronic_dielectric_constant": 1.88, "static_dielectric_constant": 3.01, "mean_born_charges_e": {"B": 2.11, "O": -1.52, "Si": 3.07}}, "run_times": ["r²SCAN+rVV10 relaxation, perturbation theory with a field and Allen–Feldman sums in our DFT code (99 atoms): 937 s on 16 vCPUs (AMD EPYC)."]}